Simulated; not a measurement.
{"formula": "CaPdAl4", "space_group": "Cmcm", "property": "plasma frequency and Fermi velocity", "method": {"name": "r²SCAN", "program": "The DFT code and BoltzTraP2 26.3.1", "known_error": "In our tests on 28 metals, its plasma frequencies missed the measured ones by 13% in the median and were mostly too high, most of all in the magnets Fe and FeSn, at 1.7 and 2.6 times the measured."}, "notes": ["BoltzTraP2 interpolated the bands from 1122 irreducible k-points. The sums over the Fermi surface are at 300 K, without spin–orbit coupling. The plasma frequency is Drude's, unscreened. All electrons are taken to have one mean free path λ, which isn't calculated. Correlations that make electrons heavier are left out."], "values": {"plasma_frequency_eV": 5.36, "rms_fermi_velocity_1e5_m_per_s": 8.4, "resistivity_times_mean_free_path_1e-16_ohm_m2": 15.0, "lowest_plasma_frequency_eV": 3.91, "highest_plasma_frequency_eV": 6.33, "resistivity_times_mean_free_path_along_best_axis_1e-16_ohm_m2": 10.9, "resistivity_times_mean_free_path_along_worst_axis_1e-16_ohm_m2": 24.5}, "structure": {"cell": {"a": 4.181, "b": 15.718, "c": 6.814}, "sites": [["Ca", "4c", 0, 0.3788, 0.25], ["Pd", "4c", 0, 0.7262, 0.25], ["Al", "4a", 0, 0, 0], ["Al", "4c", 0, 0.5711, 0.25], ["Al", "8f", 0, 0.183, 0.0541]], "relaxed_in": "r²SCAN", "starting_structure": "a calculated one from the Alexandria database"}, "ground_state": {"method": "r²SCAN", "program": "dft", "energy_above_hull_meV_per_atom": 64, "magnetic_order": "none"}, "notes_on_the_results": {"notes": ["The plasma frequency is 6.33 eV along a, 5.54 along c and 3.91 along b, with a root mean square of 5.36. On their own k-mesh, these sums have 0.29 states per eV and atom at the Fermi level.", "The resistivity times λ is 10.9 × 10⁻¹⁶ Ω m² along a, 14.9 along c and 24.5 along b, with a harmonic mean of 15.0."]}, "run_times": {"this_property": ["r²SCAN single point with band energies, 7 runs (12 atoms, 240 k-points): from 11 s (bands at 201 k-points) to 22 s (bands at 1,122 k-points) on 16 vCPUs (AMD EPYC), summing to 94 s.", "BoltzTraP2, band interpolation and Boltzmann transport, 4 runs (12 atoms, 6 bands): from 6 s (80 irreducible k-points) to 9 s (1,122 irreducible k-points) on 4 vCPUs (AMD EPYC), summing to 29 s.", "Together these used 27 vCPU-minutes."]}}